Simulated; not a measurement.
{"formula": "NaMnBr4", "space_group": "C2/c", "property": "effective masses", "method": {"name": "r²SCAN+U+rVV10 without spin–orbit coupling or phonons, as the bare bands' conductivity masses, averaged over each edge's carriers at 300 K", "program": "The DFT code and BoltzTraP2 26.3.1"}, "notes": ["A carrier's mass is the harmonic mean over directions.", "The distance to the next band is the least at one k-point, among the states within 0.1 eV of the edge.", "The masses are averaged over magnetic domains.", "The moments are held in their order, which a real crystal may have lost at 300 K. Another order, even of nearly the same energy, can halve or double a heavy mass.", "These masses can depend strongly on the U, and with the same U two codes differed by a quarter in one of our tests. Real carriers in such a crystal may hop as small polarons, which are left out.", "The remaining notes are on the crystal's structure and ground state.", "In our tests on five chlorides and bromides, the gap in r²SCAN with a U was up to 1.5 eV too narrow.", "r²SCAN+U+rVV10 can choose the wrong magnetic order, or give one to a crystal that really has none."], "caution": "Some of these results are doubtful; see the notes after them.", "values": {"electron_mass_mₑ": 3.3, "electron_masses_by_direction_mₑ": {"along a": 1.3, "along b": 9.7, "normal to the ab plane": 16}, "electron_mass_within_layers_mₑ": 4.0, "electron_density_of_states_mass_mₑ": 4.6, "effective_density_of_conduction_states_at_300_K_per_cm3": 2.4e+20, "distance_to_the_next_conduction_band_of_its_spin_eV": 0.0, "hole_mass_mₑ": 3.4, "hole_masses_by_direction_mₑ": {"at 13° from c": 1.7, "along b": 4.5, "at 13° from the normal to the bc plane": 12}, "hole_mass_within_layers_mₑ": 6.6, "hole_density_of_states_mass_mₑ": 5.8, "effective_density_of_valence_states_at_300_K_per_cm3": 3.5e+20, "distance_to_the_next_valence_band_of_its_spin_eV": 0.0}, "structure": {"cell": {"a": 16.243, "b": 3.942, "c": 12.462, "beta": 123.3}, "sites": [["Na", "4e", 0, 0.2481, 0.25], ["Mn", "4c", 0.25, 0.25, 0], ["Br", "8f", 0.0817, 0.2507, 0.9556], ["Br", "8f", 0.202, 0.1775, 0.3291]], "relaxed_in": "r²SCAN+U+rVV10 (U = 1.7 eV on Mn)", "starting_structure": "a calculated one from the Alexandria database"}, "ground_state": {"method": "r²SCAN+U+rVV10", "program": "dft", "energy_above_hull_meV_per_atom": 60, "magnetic_order": "antiferromagnetic"}, "notes_on_the_results": {"notes": ["HSE06 puts a band edge in another valley, so the masses may differ from these.", "The gap of these bands, 0.80 eV, is well under HSE06's, 1.55, so their edges may be other states than the real ones, or have other shapes.", "The magnetic cell is twice as large as the crystal's primitive cell. That folds the bands, so the next band can be the same one, brought from another wavevector."], "on_the_method": {"known_error": "We have no test on magnets or on bands as narrow as its electrons' and holes', whose masses depend strongly on the functional and the U, and whose real carriers often hop as small polarons."}}, "run_times": {"this_property": ["r²SCAN+U+rVV10 single point with band energies, 6 runs (24 atoms, 72 k-points, spin-polarised): from 33 s (bands at 1 k-point) to 3.1 min (bands at 320 k-points) on 16 vCPUs (Intel Xeon), summing to 12 min.", "BoltzTraP2, band interpolation and Boltzmann transport (24 atoms, 26 bands, 552 irreducible k-points): 8 s on 4 vCPUs (Intel Xeon).", "Together these used 3.2 vCPU-hours."]}}